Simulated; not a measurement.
{"formula": "Sr5Sb2OS", "space_group": "P4/mmm", "property": "band gap", "method": {"name": "HSE06, without phonons or spin–orbit coupling, but for the values that name the coupling", "program": "dft", "known_error": "In our tests on 150 semiconductors to which it gave 1 to 4 eV, HSE06 missed the measured gap by 0.3 eV on average, and was up to about 1 eV too narrow in ionic ones."}, "notes": ["The change that spin–orbit coupling makes to the gap is from HSE06 made self-consistent with it.", "In our tests on 16 gaps under 4 eV, HSE06 with the coupling was 0.2 eV narrower than measured on average, and it can be 1 eV narrower in an ionic crystal."], "values": {"band_gap_eV": 1.59, "gap_type": "direct", "valence_top_at": "Γ", "conduction_bottom_at": "Γ", "least_direct_gap_eV": 1.59, "band_gap_with_spin_orbit_eV": 1.39, "least_direct_gap_with_spin_orbit_eV": 1.39}, "structure": {"cell": {"a": 4.852, "c": 11.596}, "sites": [["Sr", "1a", 0, 0, 0], ["Sr", "2e", 0, 0.5, 0.5], ["Sr", "2h", 0.5, 0.5, 0.2475], ["Sb", "2g", 0, 0, 0.2911], ["O", "1d", 0.5, 0.5, 0.5], ["S", "1c", 0.5, 0.5, 0]], "relaxed_in": "r²SCAN+rVV10", "starting_structure": "a calculated one from the Alexandria database"}, "ground_state": {"method": "r²SCAN+rVV10", "program": "dft", "energy_above_hull_meV_per_atom": 70, "band_gap_eV": 1.3, "band_gap_with_spin_orbit_eV": 1.11, "magnetic_order": "none"}, "run_times": {"this_property": ["HSE06 single point, 2 runs (9 atoms): 8 s (16 k-points) and 14 s (64 k-points) on 16 vCPUs (AMD EPYC).", "HSE06+SOC single point (9 atoms, 16 k-points): 41 s on 16 vCPUs (AMD EPYC).", "Together these used 17 vCPU-minutes."]}}